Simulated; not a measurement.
{"formula": "Ta3O6N", "space_group": "Cm", "property": "point defect", "of": {"defect": "N vacancy", "site": ["N", "2a", 0.9438, 0, 0.7915]}, "method": {"name": "DD-RSH-CAM supercell at one k-point, with the atoms held where r²SCAN left them after a search in PBEsol, and corrected for its size", "program": "VASP 6.6.1, with our DFT code for the band gap and the permittivities, and pydefect 0.10.1 for the correction", "known_error": "Seven anion vacancies' levels were 0.2 eV from measured ones on average."}, "notes": ["The remaining notes are on the crystal's structure and ground state.", "The gap in r²SCAN is typically 20 to 30% too narrow, by our tests."], "caution": "Some of these results are doubtful; see the notes after them.", "values": {"host_band_gap_eV": 4.21, "stable_charges": [3, 2, 1, 0], "further_charges_may_be_stable": true, "transition_levels": [{"charges": "+3/+2", "above_valence_band_eV": 3.17, "below_conduction_band_eV": 1.04}, {"charges": "+2/+1", "above_valence_band_eV": 3.42, "below_conduction_band_eV": 0.79}, {"charges": "+1/0", "above_valence_band_eV": null, "below_conduction_band_eV": null}]}, "structure": {"cell": {"a": 20.724, "b": 3.855, "c": 11.924, "beta": 120}, "sites": [["Ta", "2a", 0, 0, 0], ["Ta", "2a", 0.0238, 0, 0.7457], ["Ta", "2a", 0.1027, 0, 0.3717], ["Ta", "2a", 0.2098, 0, 0.7411], ["Ta", "2a", 0.6284, 0, 0.0036], ["Ta", "2a", 0.7354, 0, 0.3705], ["Ta", "2a", 0.8113, 0, 0.0002], ["Ta", "2a", 0.8391, 0, 0.7391], ["Ta", "2a", 0.9199, 0, 0.373], ["O", "2a", 0.0184, 0, 0.3846], ["O", "2a", 0.0474, 0, 0.1844], ["O", "2a", 0.1269, 0, 0.7587], ["O", "2a", 0.1661, 0, 0.5629], ["O", "2a", 0.2104, 0, 0.37], ["O", "2a", 0.2946, 0, 0.9596], ["O", "2a", 0.3216, 0, 0.7477], ["O", "2a", 0.4187, 0, 0.3721], ["O", "2a", 0.5175, 0, 0.0019], ["O", "2a", 0.5477, 0, 0.7915], ["O", "2a", 0.6287, 0, 0.3742], ["O", "2a", 0.6715, 0, 0.1816], ["O", "2a", 0.7153, 0, 0.9959], ["O", "2a", 0.7904, 0, 0.559], ["O", "2a", 0.8199, 0, 0.3586], ["O", "2a", 0.8718, 0, 0.1776], ["O", "2a", 0.8957, 0, 0.9591], ["O", "2a", 0.9689, 0, 0.5671], ["N", "2a", 0.0923, 0, 0.969], ["N", "2a", 0.7481, 0, 0.7832], ["N", "2a", 0.9438, 0, 0.7915]], "relaxed_in": "r²SCAN", "starting_structure": "a calculated one from the Materials Project"}, "ground_state": {"method": "r²SCAN", "program": "our DFT code", "energy_above_hull_meV_per_atom": 9, "magnetic_order": "none"}, "notes_on_the_results": {"notes": ["By its imaginary polar vibration the perfect crystal would distort at 0 K, and these numbers are for the undistorted form.", "Charges from +3 to +1 were calculated, in a supercell of 90 atoms whose images lie 11.6 Å apart. There, at one mean-value k-point, away from Γ, VASP relaxed eight defect structures with PBEsol, and then, with r²SCAN, the best at each charge that the defect held. A relaxation stops, often at its first step in the second functional, once it is predicted to gain under 4 meV more in the first or 8 meV in the second, and that gain is counted. One that runs out of steps may have up to 50 meV left. The size correction (after Kumagai and Oba) uses a static permittivity taken as 28 to 167 by axis. In our DFT code's perturbation theory with r²SCAN a polar vibration is imaginary, at 35i cm⁻¹, so the crystal has no static permittivity of its own, and that vibration is taken as real and very soft. Of three sites it is on the one that is lowest at a charge of +3, by 1.22 and 1.45 eV in PBEsol. Its other charges were started only there, and on another site its levels may differ.", "VASP then ran DD-RSH-CAM on three of the defect's structures and on the perfect cell, with the atoms held. Those are the states that were stable in r²SCAN or might become so, and the hybrid hasn't tested any other charge. The valence-band top is the perfect cell's highest level, moved by r²SCAN's step from its k-point to the true top, and the gap of 4.2 eV is DD-RSH-CAM's by our DFT code. These values leave out spin–orbit coupling, which narrows the ground state's gap by 0.02 eV. DD-RSH-CAM's share of exact exchange falls from 100% at short range to 19% at long range, which is the inverse of the crystal's electronic permittivity, and is half way between at 0.4 Å. Where a band edge is made of d levels whose shell isn't full, DD-RSH-CAM's gap can be far too wide: by 1 to 3 eV in the monoxides from MnO to NiO (Liu et al., 2020, J. Phys.: Condens. Matter 32, 015502). In our tests it is 0.7 eV too wide in TiO₂, whose shell is empty, and in LiCoO₂, whose cobalt has no moment, it is 6.5 eV where HSE06 gives 4.2.", "As the Fermi level rises through the gap, the defect's charge goes from +3 to +2, then +1, then 0. (+3/+2) lies 3.17 eV above the valence-band top and 1.04 eV below the conduction-band bottom. (+2/+1) lies 3.42 eV above the valence-band top and 0.79 eV below the conduction-band bottom. (+1/0) isn't settled: at a charge of 0, its electron might trap itself in so polar a crystal, and no distortion that would trap it was calculated. It isn't known whether the defect can turn negative.", "Counting from the valence-band top, the study from r²SCAN's energies, in HSE06's gap of 3.3 eV, has (+3/+2) at 2.49 eV; (+2/+1) at 2.75 eV; (+1/0) not settled. That puts (+3/+2) 0.83 eV and (+2/+1) 0.58 eV below HSE06's conduction-band bottom.", "At a charge of +3, its 3 nearest Ta (at first 1.93 to 2.15 Å away) move about 0.3 Å outwards. At a charge of +2, with one unpaired electron and 50% of the atoms' spin on one Ta, its 3 nearest Ta (at first 1.93 to 2.15 Å away) move about 0.2 Å outwards. At a charge of +1, its 3 nearest Ta (at first 1.93 to 2.15 Å away) move about 0.05 Å outwards.", "At a charge of +2, DD-RSH-CAM leaves a force of 0.7 eV/Å, net of any in the perfect cell, on an atom, so that state might gain up to some tenths of an eV by relaxing."]}, "run_times": {"this_property": ["Our DFT code, r²SCAN DFPT permittivity and Born charges with their ground state (30 atoms, 40 k-points, further k-points of its own for the field's response): 4 s on one H100 GPU.", "Our DFT code, RPA@r²SCAN dielectric matrix at one q-point with its ground state (30 atoms, 3 k-points, 1,721 empty bands, 150 eV screening cutoff): 1.9 min on 16 vCPUs (AMD EPYC).", "Our DFT code, DD-RSH-CAM single point (30 atoms, 24 k-points): 4.1 min on 16 vCPUs (AMD EPYC).", "Our DFT code, r²SCAN single point (30 atoms, 24 k-points): 28 s on 4 vCPUs (AMD EPYC).", "Our DFT code, HSE06 single point (30 atoms, 24 k-points): 4.0 min on 16 vCPUs (AMD EPYC).", "Our DFT code, r²SCAN single point with band energies (30 atoms, 48 k-points, bands at 4 k-points): 46 s on 4 vCPUs (Intel Xeon 6975P-C).", "Our DFT code, r²SCAN DFPT Γ-point phonons, permittivity and Born charges with their ground state (30 atoms, 40 k-points, further k-points of its own for the field's response): 3.5 min on 16 vCPUs (AMD EPYC).", "Our DFT code, r²SCAN DFPT Γ-point phonons with their ground state (30 atoms, 144 k-points): 22 min on 16 vCPUs (AMD EPYC).", "pydefect, finite-size charge corrections, 14 runs: 2 to 4 s each on 4 vCPUs (AMD EPYC), summing to 39 s.", "Its runs, timed or not, include those on the perfect crystal, and the semilocal search for the defect's structures."]}}